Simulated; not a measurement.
{"formula": "NdCrOS2", "space_group": "C2/m", "property": "phonon spectrum", "method": {"name": "harmonic phonons by finite displacements in r²SCAN", "program": "Our DFT code for the forces and phonopy 4.13 for the interpolation, with our own scripts for the force constants and sums", "known_error": "In our tests of r²SCAN on magnetic insulators, mostly with a U, the highest optical frequency at Γ, without any longitudinal shift, was typically 1% from the measured one and at worst 35% (17 crystals), and the entropy, which lacks the spins' part, up to 22% too low (4)."}, "notes": ["The force constants are from frozen waves at 6 distinct wavevectors, on a superlattice that is at least 7 Å across.", "On a superlattice under 10 Å across the displacements may be off by 5% or more, since it has few of the long waves on which they rest.", "The sums over the modes are given whether or not the crystal survives to each temperature, and leave out anharmonicity, thermal expansion and the spins' part.", "The sums also lack the part of the 4f electrons that are held in the core.", "An instability between the calculated wavevectors could be missed, as could a weak one to a uniform strain.", "The Debye temperature is that of a Debye spectrum with the same mean frequency, and can lie far from the usual one, which rests on the sound waves.", "The dispersion's lines are in the reciprocal axes of the conventional cell, and run from Γ up to the wave that doubles the primitive cell. A point with * is interpolated, which is least sure for the lowest branches, and can make a real mode imaginary. On a superlattice under 10 Å across, a low mode with * can be off by half or more, as one was in our test of HfVGe. Without the LO–TO splitting, its longitudinal modes may be too low at ζ = 0, and any interpolated point is less sure.", "Wavevectors q are in the reciprocal axes of the conventional cell.", "Our tests of these vibrations against measurement had no crystal with a partly filled 4f shell in the core.", "The remaining notes are on the crystal's structure and ground state.", "Nd is calculated as trivalent, with its 4f electrons held in the core, so their moment and levels are left out. Its PAW file is pslibrary's, regenerated with an added f projector that was set by agreement with VASP.", "r²SCAN can choose the wrong magnetic order, or give one to a crystal that really has none."], "caution": "Some of these results are doubtful; see the notes after them.", "structure": {"cell": {"a": 11.519, "b": 3.694, "c": 7.926, "beta": 89.95}, "sites": [["Nd", "4i", 0.2345, 0, 0.707], ["Cr", "2a", 0, 0, 0], ["Cr", "2d", 0, 0.5, 0.5], ["O", "4i", 0.335, 0, 0.4401], ["S", "4i", 0.0438, 0, 0.3018], ["S", "4i", 0.3645, 0, 0.0296]], "relaxed_in": "r²SCAN", "starting_structure": "a measured one from the Crystallography Open Database"}, "values": {"has_imaginary_modes": false, "highest_frequency_cm-1": 573, "optical_frequencies_at_gamma_cm-1": [99, 111, 117, 136, 141, 147, 177, 180, 193, 224, 244, 251, 274, 277, 281, 288, 295, 308, 308, 329, 335, 400, 402, 410, 430, 509, 561], "frequencies_at_zone_boundary_cm-1": {"q = (0, 0, 1/2)": [56, 58, 75, 89, 106, 128, 139, 142, 142, 156, 182, 195, 212, 245, 259, 276, 278, 288, 293, 296, 311, 313, 339, 342, 400, 403, 423, 430, 539, 560], "q = (1, 0, 0)": [76, 80, 85, 90, 106, 126, 137, 139, 153, 159, 186, 205, 240, 247, 247, 256, 272, 289, 293, 295, 312, 327, 330, 336, 388, 412, 412, 440, 552, 568], "q = (1, 0, 1/2)": [77, 83, 92, 101, 106, 125, 131, 140, 168, 172, 176, 208, 210, 248, 252, 261, 278, 284, 285, 303, 312, 330, 331, 338, 388, 411, 415, 440, 548, 565], "q = (1/2, 1/2, 1/2)": [81, 92, 112, 118, 168, 171, 182, 188, 193, 199, 216, 222, 227, 243, 244, 265, 267, 278, 280, 292, 299, 311, 312, 323, 368, 385, 453, 461, 515, 537], "q = (1/2, 1/2, 0)": [85, 89, 115, 117, 165, 169, 184, 188, 196, 205, 218, 226, 227, 242, 244, 251, 268, 280, 284, 287, 295, 299, 323, 328, 368, 385, 451, 460, 514, 536]}, "dispersion_cm-1": {"(ζ, 0, 0)": {"ζ = 0": [0, 0, 0, 99, 111, 117, 136, 141, 147, 177, 180, 193, 224, 244, 251, 274, 277, 281, 288, 295, 308, 308, 329, 335, 400, 402, 410, 430, 509, 561], "ζ = 1/2*": [46, 48, 86, 95, 103, 124, 127, 144, 149, 171, 185, 197, 231, 245, 250, 260, 275, 289, 292, 298, 303, 321, 328, 337, 393, 400, 421, 436, 522, 570], "ζ = 1": [76, 80, 85, 90, 106, 126, 137, 139, 153, 159, 186, 205, 240, 247, 247, 256, 272, 289, 293, 295, 312, 327, 330, 336, 388, 412, 412, 440, 552, 568]}, "(0, ζ, 0)": {"ζ = 0": [0, 0, 0, 99, 111, 117, 136, 141, 147, 177, 180, 193, 224, 244, 251, 274, 277, 281, 288, 295, 308, 308, 329, 335, 400, 402, 410, 430, 509, 561], "ζ = 1/2*": [70, 100, 111, 121, 164, 172, 186, 189, 191, 204, 217, 225, 227, 244, 246, 251, 268, 271, 286, 292, 295, 308, 310, 332, 371, 381, 448, 467, 509, 539], "ζ = 1": [76, 80, 85, 90, 106, 126, 137, 139, 153, 159, 186, 205, 240, 247, 247, 256, 272, 289, 293, 295, 312, 327, 330, 336, 388, 412, 412, 440, 552, 568]}, "(0, 0, ζ)": {"ζ = 0": [0, 0, 0, 99, 111, 117, 136, 141, 147, 177, 180, 193, 224, 244, 251, 274, 277, 281, 288, 295, 308, 308, 329, 335, 400, 402, 410, 430, 509, 561], "ζ = 1/4*": [34, 35, 63, 91, 100, 124, 137, 144, 154, 164, 173, 199, 216, 244, 255, 274, 280, 288, 291, 291, 309, 312, 330, 341, 400, 400, 420, 430, 524, 561], "ζ = 1/2": [56, 58, 75, 89, 106, 128, 139, 142, 142, 156, 182, 195, 212, 245, 259, 276, 278, 288, 293, 296, 311, 313, 339, 342, 400, 403, 423, 430, 539, 560]}}, "density_of_states": {"bin_width_cm-1": 40, "percent_of_modes": [0, 4, 9, 9, 13, 8, 14, 16, 6, 5, 4, 4, 2, 4, 1]}, "mean_frequency_cm-1": 262, "mean_frequency_by_element_cm-1": {"Nd": 131, "Cr": 238, "O": 431, "S": 255}, "debye_temperature_of_the_mean_frequency_K": 503, "widest_gap_cm-1": 25, "branch_groups": [{"branches": 24, "range_cm-1": [0, 343], "kinetic_energy_percent": {"S": 49, "Nd": 25, "Cr": 24}}, {"branches": 4, "range_cm-1": [368, 470], "kinetic_energy_percent": {"O": 90}}, {"branches": 2, "range_cm-1": [493, 573], "kinetic_energy_percent": {"O": 89}}], "zero_point_energy_meV_per_atom": 48.7, "vibrational_free_energy_meV_per_atom": {"50 K": 49, "100 K": 47, "200 K": 35, "298 K": 14, "600 K": -89, "1000 K": -283}, "vibrational_entropy_J_per_K_mol_atoms": {"50 K": 1.5, "100 K": 6.0, "200 K": 16.1, "298 K": 24.1, "600 K": 40.2, "1000 K": 52.6}, "isochoric_heat_capacity_J_per_K_mol_atoms": {"50 K": 3.5, "100 K": 10.3, "200 K": 18.4, "298 K": 21.5, "600 K": 24.0, "1000 K": 24.6}, "isochoric_specific_heat_at_298_K_J_per_g_K": 0.389, "mean_on_site_force_constant_N_per_m": {"Nd": 180, "Cr": 198, "O": 184, "S": 130}, "rms_displacement_along_one_axis_at_298_K_Å": {"Nd": 0.071, "Cr": 0.068, "O": 0.074, "S": 0.075}, "rms_displacement_along_one_axis_at_0_K_Å": {"Nd": 0.033, "Cr": 0.04, "O": 0.053, "S": 0.048}, "rms_displacement_by_axis_at_298_K_Å": {"Nd": {"a": 0.08, "b": 0.062, "c": 0.069}, "Cr": {"a": 0.065, "b": 0.068, "c": 0.071}, "O": {"a": 0.069, "b": 0.076, "c": 0.078}, "S": {"a": 0.079, "b": 0.071, "c": 0.073}}}, "ground_state": {"method": "r²SCAN", "program": "our DFT code", "energy_above_hull_meV_per_atom": 0, "magnetic_order_without_4f_moments": "ferromagnetic", "kind_of_order_is_decided_in_this_method": false}, "notes_on_the_results": {"notes": ["No Born charges could be had, so the LO–TO splitting is left out near Γ, and the top of each band of modes may be too low. So may the highest frequency, and any gap between the bands may be too wide or not be real.", "The zone's boundary is listed only where a wave doubles the cell. The softest mode there has 72% of its kinetic energy on Nd and 12% on Cr, and moves the atoms mostly along b.", "The forces are those of its calculated ferromagnetic order at 0 K.", "The remaining notes are on the crystal's structure and ground state.", "The magnetic order is undecided, since the lowest states are too close to rank with confidence.", "The gap depends on the order: in r²SCAN and on the same k-points, another state, with opposed spins and no net moment, has a gap that is 0.07 eV wider.", "Without a U, the gap in r²SCAN of a compound with moments on an open d shell can be several times too narrow."]}, "run_times": {"this_property": ["Our DFT code, r²SCAN single point, 90 runs (spin-polarised): from 23 s (10 atoms, 384 k-points) to 1.7 min (20 atoms, 192 k-points) on 16 vCPUs (AMD EPYC), summing to 1.8 h.", "Our DFT code, PBEsol+U single point, 13 runs (10 atoms, spin-polarised): from 6 s (30 k-points, light settings) to 34 s (240 k-points) on 4 vCPUs (AMD EPYC), summing to 3.0 min.", "Our DFT code, PBEsol+U single point (10 atoms, 588 k-points, spin-polarised): 26 s on 16 vCPUs (AMD EPYC).", "Our DFT code, PBEsol+U search for the lowest filling of the orbitals, 2 runs (10 atoms, 24 k-points, spin-polarised, light settings): 6 to 10 s each on 4 vCPUs (AMD EPYC).", "Our DFT code, PBEsol+U relaxation (10 atoms, 240 k-points, spin-polarised, 6 steps): 66 s on 16 vCPUs (AMD EPYC).", "Our DFT code, PBEsol+U single point with band energies, 3 runs (10 atoms, 588 k-points, spin-polarised): from 26 s (bands at 15 k-points) to 34 s (bands at 238 k-points) on 16 vCPUs (AMD EPYC), summing to 89 s.", "phonopy, phonon spectrum and thermal properties from given force constants (10 atoms): 2 s on 4 vCPUs (Intel Xeon).", "phonopy, phonon density of states from given force constants (10 atoms): 2 s on 4 vCPUs (Intel Xeon).", "phonopy, phonon dispersion from given force constants (10 atoms): 1 s on 4 vCPUs (Intel Xeon).", "Together these used 31 vCPU-hours."]}}